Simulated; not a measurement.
{"formula": "Sr3Mn4O12", "space_group": "P-3m1", "property": "magnetic ground state among collinear orders", "method": {"name": "r²SCAN+U (U = 1.7 eV on Mn)", "program": "dft", "known_error": "On oxides and halides with a U in our tests, it told rightly whether a magnet has a net moment or is an antiferromagnet in 158 of 184, missed measured ordered moments by 0.3 μB on average, and gave an order to 10 of 11 that really have none. Its competing phases and elements may have used any of our builds. Put on one zero, their energies agreed within 0.13 meV per atom in nine of ten, but about one magnetic run in fifty ended in another state."}, "notes": ["The moments are spins alone, and a site's is that within a sphere whose radius is about 0.4 of its atom's shortest bond.", "A label such as Mn1 counts that element's sites, in the structure's order."], "caution": "Some of these results are doubtful; see the notes after them.", "structure": {"cell": {"a": 5.426, "c": 9.155}, "sites": [["Sr", "1a", 0, 0, 0], ["Sr", "2d", "1/3", "2/3", 0.2607], ["Mn", "2d", "1/3", "2/3", 0.6149], ["Mn", "2d", "1/3", "2/3", 0.8883], ["O", "3e", 0.5, 0, 0], ["O", "3f", 0.5, 0, 0.5], ["O", "6i", 0.1838, 0.8162, 0.7528]], "relaxed_in": "r²SCAN+U (U = 1.7 eV on Mn)", "starting_structure": "a calculated one from the Materials Project"}, "values": {"magnetic_order": "ferrimagnetic", "kind_of_order_is_decided_in_this_method": false, "net_moment_μB_per_formula_unit": 2.0, "magnetisation_T": 0.1, "site_moments_μB": {"Mn1": [2.46, -2.51], "Mn2": [2.47, -2.5], "O1": 0.08, "O2": 0.37, "O3": [0.12, 0.08]}, "spin_polarisation_at_fermi_level_percent": -96, "whole_band_gap_of_the_insulating_spin_eV": 2.66, "list_of_orders": [{"order": "the ground state's order (spins opposed in all of the Mn1–Mn2 pairs at 2.50 Å, all of the Mn2–Mn2 pairs at 3.75 Å and all of the Mn1–Mn1 pairs at 3.79 Å)", "energy_meV_per_magnetic_atom": -37}, {"order": "spins opposed in all of the Mn1–Mn2 pairs at 2.50 Å, all of the Mn2–Mn2 pairs at 3.75 Å and none of the Mn1–Mn1 pairs at 3.79 Å", "energy_meV_per_magnetic_atom": -35}, {"order": "spins opposed in half of the Mn1–Mn2 pairs at 2.50 Å, all of the Mn2–Mn2 pairs at 3.75 Å and none of the Mn1–Mn1 pairs at 3.79 Å", "energy_meV_per_magnetic_atom": -32}, {"order": "parallel spins", "energy_meV_per_magnetic_atom": 0}]}, "ground_state": {"method": "r²SCAN+U", "program": "dft", "energy_above_hull_meV_per_atom": 149}, "notes_on_the_results": {"notes": ["By their coarse meshes of k-points, the list's energies can be several meV off.", "The polarisation is averaged over about 0.1 eV, and is negative since it favours the minority spin.", "The magnetic order is undecided, since the lowest states are too close to rank with confidence. One of them has opposed spins and no net moment, and the values are for another. Spins are opposed in all of the Mn1–Mn2 pairs at 2.50 Å. The pairs that O bridges at over 140° are Mn–O–Mn at 3.74 Å (180°) and 3.77 Å (180°), all opposed.", "This is the lowest state found from 24 collinear starts. The list's distances and energies, per Mn, are from rougher runs with fewer k-points, on the structure relaxed from parallel spins. With the two compared states relaxed and with the full k-points, this state lies 46 meV per Mn below parallel spins. The list leaves out further states, from −28 up.", "In its magnetic order, a distortion shifts atoms by up to 0.07 Å, which is averaged out in the structure that is given.", "The electrons with a U may settle in several states, and this is the lowest that a search found in this cell.", "It is a half-metal, with its gap in the majority spin.", "The crystal comes out as a metal with its U, which suits insulators: a U favours moments, and an order of charges or orbitals that would open a gap can be missed."]}}